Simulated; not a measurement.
{"formula": "Ni4Nb2O9", "space_group": "Pbcn", "property": "surface energy and band edges", "of": {"face": "(1 0 1)", "termination": "O (out of 5 O), with O at 0.21 Å, Ni at 0.90 Å, 4 O (out of 5 O) at 1.42 Å, Nb at 1.58 Å, Ni at 1.84 Å, Ni2Nb at 1.98 Å, 6 O at 2.59 Å, Ni2Nb at 3.20 Å, Ni at 3.34 Å, Nb at 3.60 Å and 5 O at 3.75 Å beneath it as cut"}, "method": {"name": "r²SCAN+U (U = 2.4 eV on Ni) on a slab, with HSE06 for the band edges that are marked so", "program": "dft", "known_error": "Magnets with a gap are untested, and on ten faces of other crystals ionisation energies were on average 0.8 eV too low in r²SCAN and 0.4 eV off in HSE06, and up to 1.7 and 1.1 too low. No slab in those tests had a U."}, "notes": ["The slab was started in the crystal's magnetic order, and no other was tried at the face.", "The band edges are the crystal's own, and leave out the face's states in the gap.", "The moments are sizes, for each element's outermost atoms, however deep those lie. Each is within a sphere whose radius is about 0.4 of its atom's shortest bond, so a change in that bond at the face changes the value by that alone.", "The cut isn't flat, but goes round some atoms.", "The cut breaks 23.5 Ni–O (1.98 to 2.19 Å) bonds per nm², for the two new faces together.", "With a U, the d or f electrons at a face may have several states, and no other was sought.", "The slab is bare and stoichiometric. A learned potential (PET-OMat) chose its cut and starting positions, from which r²SCAN+U relaxed it, with its middle held. A reconstruction may have been missed.", "The remaining notes are on the crystal's structure and ground state.", "In our tests on oxides of divalent Mn or Ni, the gap in r²SCAN with a U was mostly too narrow, by up to 1.8 eV.", "r²SCAN+U can choose the wrong magnetic order, or give one to a crystal that really has none."], "values": {"surface_energy_J_per_m2": 1.37, "ionisation_energy_eV": 7.07, "electron_affinity_eV": 4.24, "ionisation_energy_hse06_eV": 7.74, "electron_affinity_hse06_eV": 3.83, "gap_at_face_eV": 2.09, "filled_surface_states_above_valence_top_eV": 0.18, "empty_surface_states_below_conduction_bottom_eV": 0.56, "tensile_surface_stress_averaged_over_directions_N_per_m": 0.9, "outer_atoms_move_out_from_slab_middle_A": {"O": 0.07}, "moment_within_spheres_of_topmost_atoms_μB": {"Ni": 1.61}, "their_moment_within_spheres_in_the_crystal_μB": {"Ni": 1.67}}, "structure": {"cell": {"a": 8.734, "b": 5.078, "c": 14.343}, "sites": [["Ni", "8d", 0.1638, -0.004, 0.187], ["Ni", "8d", 0.1649, 0.0067, 0.502], ["Nb", "8d", 0.0303, 0.5041, 0.8551], ["O", "4c", 0, 0.785, 0.25], ["O", "8d", 0.0048, 0.1652, 0.0856], ["O", "8d", 0.1491, 0.348, 0.2512], ["O", "8d", 0.1654, 0.3338, 0.5967], ["O", "8d", 0.1698, 0.3288, 0.9274]], "relaxed_in": "r²SCAN+U (U = 2.4 eV on Ni)", "starting_structure": "a measured one from the Crystallography Open Database", "slab": {"atoms": 180, "thickness_A": 22.4, "surface_cell": {"a": 5.08, "b": 16.79, "gamma": 90.0}}}, "ground_state": {"method": "r²SCAN+U", "program": "dft", "energy_above_hull_meV_per_atom": 12, "magnetic_order": "ferrimagnetic"}, "notes_on_the_results": {"notes": ["The remaining notes are on the crystal's structure and ground state.", "Its opposed Ni moments are equal, as in an antiferromagnet, and it counts as ferrimagnetic only because no symmetry relates their sites."]}, "run_times": {"this_property": ["The learned potential PET-OMat, first guess at the structure, which DFT may not use (60 atoms): 10 s on 4 vCPUs (Intel Xeon).", "The learned potential PET-OMat, screening and relaxations of candidate slabs, 5 runs: from 15 s (at most 96 atoms) to 22 min (at most 197 atoms, 12 faces) on 16 vCPUs, summing to 34 min.", "r²SCAN+U relaxation in a fixed cell, 2 runs (120 atoms, spin-polarised, cell with vacuum): 8 s (4 k-points, 5 steps) and 12 s (8 k-points, 6 steps) on one H100 GPU.", "r²SCAN+U relaxation in a fixed cell, 6 runs (spin-polarised, cell with vacuum): from 61 s (60 atoms, 8 k-points, 5 steps) to 17 min (180 atoms, 8 k-points, 4 steps) on 16 vCPUs (Intel Xeon), summing to 28 min.", "r²SCAN+U single point, 13 runs (spin-polarised): from 24 s (60 atoms, 6 k-points, cell with vacuum) to 13 min (180 atoms, 8 k-points, cell with vacuum) on 16 vCPUs, summing to 39 min.", "r²SCAN+U single point, 2 runs (60 atoms, spin-polarised): 93 s (32 k-points) and 1.8 min (24 k-points) on 4 vCPUs.", "r²SCAN+U single point with band energies, 5 runs (spin-polarised): from 31 s (60 atoms, 18 k-points, bands at 1 k-point) to 18 min (180 atoms, 8 k-points, bands at 22 k-points, cell with vacuum) on 16 vCPUs, summing to 40 min.", "HSE06 single point with band energies (60 atoms, 8 k-points, bands at 1 k-point, spin-polarised): 1.8 min on 32 vCPUs (AMD EPYC).", "HSE06 single point, 4 runs (spin-polarised, cell with vacuum): from 5.0 min (60 atoms, 6 k-points) to 18 min (120 atoms, 3 k-points) on 16 vCPUs, summing to 38 min.", "Together these used 49 vCPU-hours and 20 s of an H100.", "These runs were for 4 cuts of its faces together."]}}